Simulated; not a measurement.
{"formula": "Pd9PtSb2", "space_group": "P4/mmm", "property": "orbital make-up of the electronic states", "method": {"name": "r²SCAN, with Löwdin's projections of the states", "program": "our DFT code", "known_error": "In our tests on 61 crystals, our DFT code and VASP agreed within 0.05 eV on a centre and 1 point on a share nine times in ten, but another choice of orbitals often changes a share by 10 to 60% of itself, and typically moves a centre by 0.1 eV, or by 0.3 for an early metal's d and 0.7 for a metal's p."}, "notes": ["Our DFT code projects the states on free atoms' orbitals, made orthogonal by Löwdin's method, and our own script averages over energy, so counts and shares are approximate.", "A shell's centre is the mean energy of the middle 80% of its filled states, over all its element's atoms, and its marks are the means around their 10% and 90% points. Its count includes its share of the bonds, so a formally empty shell has one too.", "Energies are from the Fermi level, and states are counted down to −12 eV, or −17 for Sb 5s and Sb 5p. A shell may have gaps between its marks, so its centre is a mean and needn't be a level. Weight in a distant band can pull a mark far out, and the centre too.", "Densities of states are of both spins, and are converged to about 5%, except beside narrow peaks and in dips. Those at the Fermi level are averaged over about 0.1 eV, so beside a steep edge they take in its tail.", "The rest of the states lies in shells that aren't named, such as most elements' outer s, or in no orbital, as between the atoms. Most metals' empty p shells aren't projected on, so their neighbours' counts and shares take in part of that weight.", "These states are calculated without spin–orbit coupling, which would split Pt 5d and Sb 5p."], "structure": {"cell": {"a": 3.99, "c": 11.905}, "sites": [["Pd", "1a", 0, 0, 0], ["Pd", "2e", 0, 0.5, 0.5], ["Pd", "2g", 0, 0, 0.3345], ["Pd", "4i", 0, 0.5, 0.1647], ["Pt", "1c", 0.5, 0.5, 0], ["Sb", "2h", 0.5, 0.5, 0.3234]], "relaxed_in": "r²SCAN", "starting_structure": "a calculated one from the Alexandria database"}, "values": {"filled_shells": {"Pd 4d": {"electrons_per_atom": 9.3, "centre_eV": -2.71, "lower_mark_eV": -4.8, "upper_mark_eV": -0.7}, "Pt 5d": {"electrons_per_atom": 9.0, "centre_eV": -2.46, "lower_mark_eV": -4.7, "upper_mark_eV": -0.3}, "Sb 5s": {"electrons_per_atom": 1.6, "centre_eV": -9.99, "lower_mark_eV": -11.4, "upper_mark_eV": -1.9}, "Sb 5p": {"electrons_per_atom": 3.0, "centre_eV": -4.83, "lower_mark_eV": -6.4, "upper_mark_eV": -1.4}}, "states_at_the_fermi_level_per_eV_per_atom": 0.59, "mean_states_per_eV_per_atom_in_ranges_from_the_fermi_level": {"−1.5 to 0 eV": 1.33, "−0.3 to 0 eV": 1.17, "0 to 0.3 eV": 0.42, "0 to 1.5 eV": 0.4}, "shares_at_the_fermi_level_percent": {"Pd 4d": 64, "Pt 5d": 15, "Sb 5p": 8, "Sb 5s": 3, "the rest": 10}, "states_at_the_fermi_level_per_eV_per_atom_of_its_element": {"Pd 4d": 0.5, "Pt 5d": 1.07, "Sb 5s": 0.11, "Sb 5p": 0.29}}, "ground_state": {"method": "r²SCAN", "program": "our DFT code", "energy_above_hull_meV_per_atom": 37, "magnetic_order": "none"}, "notes_on_the_results": {"notes": ["Within 1.5 eV of the Fermi level the density of states, per eV and atom and averaged over about 0.1 eV, is highest (1.92) at the lower end of that range. Within 1.5 eV of the Fermi level it is lowest (0.34) at the upper end of that range."]}, "run_times": {"this_property": ["Our DFT code, r²SCAN single point with density of states (12 atoms, 243 k-points, 1,734-point k-mesh for the density of states): 48 s on 16 vCPUs (Intel Xeon)."]}}